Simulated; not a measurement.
{"series": "Al in place of the X (X is the site's own atom), at the dangling bond that H106 leaves in a stack of SiO₂ on Si(001) (model 3), and in stacks of the same bonding, by the channel's share of Ge", "what_changes": "the channel's share of Ge", "about": "These values are gathered from the members' own records, and the series may have further members that aren't given here. A pair of members is compared in the methods that have both. The methods disagree on it if two put it in opposite orders, each by more than any stated margin, and it's otherwise too close to tell if one is within that margin. Signs are counted likewise. A percentage is null where the mean size is within the margin. Agreement between methods doesn't show that they're right.", "quantities": [{"quantity": "the energy that passivation takes up, in eV, with atoms exchanged with their elements and the Fermi level at mid-gap in the material that each member names", "methods_and_checks": [{"for": ["0%: a dangling bond on Si, backed by three Si (a centre of the Pb family), with Si"], "about": "Plane-wave PAW DFT, with waves that fade out about a cutoff of 510 eV and end at 561, the one k-point (¼, ¼, ¼) and 0.01 eV of Gaussian smearing. The meta-GGA r²SCAN and the screened hybrid HSE06 each relaxed all the atoms, at a fixed lattice. The learned potential PET-MAD proposed the forms. Each defect is in its lowest held charge, and a group such as OH is whole unless a note says otherwise. A layer's band edges are calculated apart, in the same functional on a k-mesh, and lined up by the potential at its inner atoms. They are the bulk material's, and lack a thin layer's confinement, though a monolayer's are those of the lone sheet. A crystal's have r²SCAN's shift from spin–orbit coupling, which nothing else has, and a glass's lie in the tails of its bands. Against 10 measured activation energies of H₂'s reaction with dangling bonds and of the H's loss, with zero-point terms, HSE06 was 0.35 eV off on average (16% of their size). That missed our marks, but beat predicting no change between like cases. The others' mean misses were: HISS 0.36 eV (17%), r²SCAN 0.39 eV (18%). At the Si and Ge of a channel, its barriers counted from H₂ in the gas were on average 0.33 eV too low (21%), and its energies to free an H atom 0.48 eV too high (18%). Some of the measured barriers count from H₂ dissolved in the oxide, which could move that first error by 0.1 eV (6%) either way. Those are all in Si, SiGe, SiC or SiO₂, and no other material's, passivant's or step's energy was checked. r²SCAN's anharmonic X–H stretches were on average 2.6% from 12 measured ones, some of them on free surfaces. That failed our check, as it did no better between like cases than predicting no change. Against 10 measured levels of dangling bonds at Si and SiC under SiO₂, HSE06 was 0.58 eV off on average (28% of the gap). That failed our check, as it did no better between like cases than predicting no change. On Si its +1/0 levels were on average 0.31 eV too low (28%), and its 0/−1 levels 0.13 eV too high (12%). On SiC those of a C adatom over a second-layer C, which may not be the measured centre, were 2.01 eV too high (62%). Against 46 measured levels of main-group defects in bulk crystals, placed in the middle of such stacks' channels, HSE06 gave a value for 43, and was 0.13 eV off on average (7% of the gap). That missed our marks, but beat predicting no change between like cases. Against 24 measured levels of transition metals placed likewise, HSE06 was 0.18 eV off on average (13% of the gap). That passed our check. Against 9 measured levels in insulators, which are less surely assigned, HSE06 gave a value for 7, and was 0.54 eV off on average (8% of the insulator's calculated gap), mostly too low. That missed our marks, but beat predicting no change between like cases. Against 36 measured valence offsets at insulators, HSE06 was 0.73 eV off on average (36% of their size), mostly too low. That missed our marks, but beat predicting no change between like cases. HSE06's isotropic hyperfine couplings were a median of 22% from 9 measured ones. That missed our marks, but beat predicting no change between like cases. For SiO₂ on Si(001) (model 3), the HSE06 barrier for holes from Si into amorphous SiO₂, as a mean over its interfaces, is 0.69 eV (15%) under the median of 4 laboratories' measurements. For SiO₂ on Si(001) (model 3), the HSE06 barrier for electrons from the valence edge of Si into amorphous SiO₂, as a mean over its interfaces, is 0.55 eV (13%) under the median of 2 laboratories' measurements. On SiO₂ on Si(001) (model 3): The disorder of so small a cell leaves a built-in field of about 0.5 V/nm in the film, in HSE06, which shifts its levels with depth."}, {"for": ["25%: a dangling bond on Si, backed by two Si and one Ge (a centre of the Pb family), with Si₀.₇₅Ge₀.₂₅"], "about": "Plane-wave PAW DFT, with waves that fade out about a cutoff of 510 eV and end at 561, the one k-point (¼, ¼, ¼) and 0.01 eV of Gaussian smearing. The meta-GGA r²SCAN and the screened hybrid HSE06 each relaxed all the atoms, at a fixed lattice. The learned potential PET-MAD proposed the forms. Each defect is in its lowest held charge, and a group such as OH is whole unless a note says otherwise. A layer's band edges are calculated apart, in the same functional on a k-mesh, and lined up by the potential at its inner atoms. They are the bulk material's, and lack a thin layer's confinement, though a monolayer's are those of the lone sheet. A crystal's have r²SCAN's shift from spin–orbit coupling, which nothing else has, and a glass's lie in the tails of its bands. Against 10 measured activation energies of H₂'s reaction with dangling bonds and of the H's loss, with zero-point terms, HSE06 was 0.35 eV off on average (16% of their size). That missed our marks, but beat predicting no change between like cases. The others' mean misses were: HISS 0.36 eV (17%), r²SCAN 0.39 eV (18%). At the Si and Ge of a channel, its barriers counted from H₂ in the gas were on average 0.33 eV too low (21%), and its energies to free an H atom 0.48 eV too high (18%). Some of the measured barriers count from H₂ dissolved in the oxide, which could move that first error by 0.1 eV (6%) either way. Those are all in Si, SiGe, SiC or SiO₂, and no other material's, passivant's or step's energy was checked. r²SCAN's anharmonic X–H stretches were on average 2.6% from 12 measured ones, some of them on free surfaces. That failed our check, as it did no better between like cases than predicting no change. Against 10 measured levels of dangling bonds at Si and SiC under SiO₂, HSE06 was 0.58 eV off on average (28% of the gap). That failed our check, as it did no better between like cases than predicting no change. On Si its +1/0 levels were on average 0.31 eV too low (28%), and its 0/−1 levels 0.13 eV too high (12%). On SiC those of a C adatom over a second-layer C, which may not be the measured centre, were 2.01 eV too high (62%). Against 46 measured levels of main-group defects in bulk crystals, placed in the middle of such stacks' channels, HSE06 gave a value for 43, and was 0.13 eV off on average (7% of the gap). That missed our marks, but beat predicting no change between like cases. Against 24 measured levels of transition metals placed likewise, HSE06 was 0.18 eV off on average (13% of the gap). That passed our check. Against 9 measured levels in insulators, which are less surely assigned, HSE06 gave a value for 7, and was 0.54 eV off on average (8% of the insulator's calculated gap), mostly too low. That missed our marks, but beat predicting no change between like cases. Against 36 measured valence offsets at insulators, HSE06 was 0.73 eV off on average (36% of their size), mostly too low. That missed our marks, but beat predicting no change between like cases. HSE06's isotropic hyperfine couplings were a median of 22% from 9 measured ones. That missed our marks, but beat predicting no change between like cases. On SiO₂ on strained Si₀.₇₅Ge₀.₂₅(001): The disorder of so small a cell leaves a built-in field of about 0.5 V/nm in the film, in HSE06, which shifts its levels with depth. The alloy's order has two planes of pure Si and two of half Ge in turn, which a trend with depth will follow. The three planes beside interface 2 have no Ge."}], "members": [{"member": "0%: a dangling bond on Si, backed by three Si (a centre of the Pb family), with Si", "HSE06": 0.02, "HISS": -0.01, "r²SCAN": 0.14}, {"member": "25%: a dangling bond on Si, backed by two Si and one Ge (a centre of the Pb family), with Si₀.₇₅Ge₀.₂₅", "HSE06": -0.07, "HISS": -0.13, "r²SCAN": 0.03}], "agreement": {"margin": 0.05, "all methods": {"on_each_member's_sign": {"agree": 0, "disagree": 0, "too_close_to_tell": 2}, "on_each_pair's_order": {"agree": 1, "disagree": 0}}, "HISS against HSE06": {"on_each_member's_sign": {"agree": 1, "disagree": 0, "too_close_to_tell": 1}, "on_each_pair's_order": {"agree": 1, "disagree": 0}, "mean_difference": -0.045, "mean_absolute_difference_as_percent_of_the_mean_size": null, "mean_absolute_difference_in_changes_between_members_as_percent_of_their_mean_size": 33.3}, "r²SCAN against HSE06": {"on_each_member's_sign": {"agree": 0, "disagree": 0, "too_close_to_tell": 2}, "on_each_pair's_order": {"agree": 1, "disagree": 0}, "mean_difference": 0.11, "mean_absolute_difference_as_percent_of_the_mean_size": null, "mean_absolute_difference_in_changes_between_members_as_percent_of_their_mean_size": 22.2}}}, {"quantity": "the level 0/−1 with the passivant, in eV over the valence edge of the material that each member names", "methods_and_checks": [{"for": ["0%: a dangling bond on Si, backed by three Si (a centre of the Pb family), with Si"], "about": "Plane-wave PAW DFT, with waves that fade out about a cutoff of 510 eV and end at 561, the one k-point (¼, ¼, ¼) and 0.01 eV of Gaussian smearing. The meta-GGA r²SCAN and the screened hybrid HSE06 each relaxed all the atoms, at a fixed lattice. The learned potential PET-MAD proposed the forms. Each defect is in its lowest held charge, and a group such as OH is whole unless a note says otherwise. A layer's band edges are calculated apart, in the same functional on a k-mesh, and lined up by the potential at its inner atoms. They are the bulk material's, and lack a thin layer's confinement, though a monolayer's are those of the lone sheet. A crystal's have r²SCAN's shift from spin–orbit coupling, which nothing else has, and a glass's lie in the tails of its bands. Against 10 measured activation energies of H₂'s reaction with dangling bonds and of the H's loss, with zero-point terms, HSE06 was 0.35 eV off on average (16% of their size). That missed our marks, but beat predicting no change between like cases. The others' mean misses were: HISS 0.36 eV (17%), r²SCAN 0.39 eV (18%). At the Si and Ge of a channel, its barriers counted from H₂ in the gas were on average 0.33 eV too low (21%), and its energies to free an H atom 0.48 eV too high (18%). Some of the measured barriers count from H₂ dissolved in the oxide, which could move that first error by 0.1 eV (6%) either way. Those are all in Si, SiGe, SiC or SiO₂, and no other material's, passivant's or step's energy was checked. r²SCAN's anharmonic X–H stretches were on average 2.6% from 12 measured ones, some of them on free surfaces. That failed our check, as it did no better between like cases than predicting no change. Against 10 measured levels of dangling bonds at Si and SiC under SiO₂, HSE06 was 0.58 eV off on average (28% of the gap). That failed our check, as it did no better between like cases than predicting no change. On Si its +1/0 levels were on average 0.31 eV too low (28%), and its 0/−1 levels 0.13 eV too high (12%). On SiC those of a C adatom over a second-layer C, which may not be the measured centre, were 2.01 eV too high (62%). Against 46 measured levels of main-group defects in bulk crystals, placed in the middle of such stacks' channels, HSE06 gave a value for 43, and was 0.13 eV off on average (7% of the gap). That missed our marks, but beat predicting no change between like cases. Against 24 measured levels of transition metals placed likewise, HSE06 was 0.18 eV off on average (13% of the gap). That passed our check. Against 9 measured levels in insulators, which are less surely assigned, HSE06 gave a value for 7, and was 0.54 eV off on average (8% of the insulator's calculated gap), mostly too low. That missed our marks, but beat predicting no change between like cases. Against 36 measured valence offsets at insulators, HSE06 was 0.73 eV off on average (36% of their size), mostly too low. That missed our marks, but beat predicting no change between like cases. HSE06's isotropic hyperfine couplings were a median of 22% from 9 measured ones. That missed our marks, but beat predicting no change between like cases. For SiO₂ on Si(001) (model 3), the HSE06 barrier for holes from Si into amorphous SiO₂, as a mean over its interfaces, is 0.69 eV (15%) under the median of 4 laboratories' measurements. For SiO₂ on Si(001) (model 3), the HSE06 barrier for electrons from the valence edge of Si into amorphous SiO₂, as a mean over its interfaces, is 0.55 eV (13%) under the median of 2 laboratories' measurements. On SiO₂ on Si(001) (model 3): The disorder of so small a cell leaves a built-in field of about 0.5 V/nm in the film, in HSE06, which shifts its levels with depth."}, {"for": ["25%: a dangling bond on Si, backed by two Si and one Ge (a centre of the Pb family), with Si₀.₇₅Ge₀.₂₅"], "about": "Plane-wave PAW DFT, with waves that fade out about a cutoff of 510 eV and end at 561, the one k-point (¼, ¼, ¼) and 0.01 eV of Gaussian smearing. The meta-GGA r²SCAN and the screened hybrid HSE06 each relaxed all the atoms, at a fixed lattice. The learned potential PET-MAD proposed the forms. Each defect is in its lowest held charge, and a group such as OH is whole unless a note says otherwise. A layer's band edges are calculated apart, in the same functional on a k-mesh, and lined up by the potential at its inner atoms. They are the bulk material's, and lack a thin layer's confinement, though a monolayer's are those of the lone sheet. A crystal's have r²SCAN's shift from spin–orbit coupling, which nothing else has, and a glass's lie in the tails of its bands. Against 10 measured activation energies of H₂'s reaction with dangling bonds and of the H's loss, with zero-point terms, HSE06 was 0.35 eV off on average (16% of their size). That missed our marks, but beat predicting no change between like cases. The others' mean misses were: HISS 0.36 eV (17%), r²SCAN 0.39 eV (18%). At the Si and Ge of a channel, its barriers counted from H₂ in the gas were on average 0.33 eV too low (21%), and its energies to free an H atom 0.48 eV too high (18%). Some of the measured barriers count from H₂ dissolved in the oxide, which could move that first error by 0.1 eV (6%) either way. Those are all in Si, SiGe, SiC or SiO₂, and no other material's, passivant's or step's energy was checked. r²SCAN's anharmonic X–H stretches were on average 2.6% from 12 measured ones, some of them on free surfaces. That failed our check, as it did no better between like cases than predicting no change. Against 10 measured levels of dangling bonds at Si and SiC under SiO₂, HSE06 was 0.58 eV off on average (28% of the gap). That failed our check, as it did no better between like cases than predicting no change. On Si its +1/0 levels were on average 0.31 eV too low (28%), and its 0/−1 levels 0.13 eV too high (12%). On SiC those of a C adatom over a second-layer C, which may not be the measured centre, were 2.01 eV too high (62%). Against 46 measured levels of main-group defects in bulk crystals, placed in the middle of such stacks' channels, HSE06 gave a value for 43, and was 0.13 eV off on average (7% of the gap). That missed our marks, but beat predicting no change between like cases. Against 24 measured levels of transition metals placed likewise, HSE06 was 0.18 eV off on average (13% of the gap). That passed our check. Against 9 measured levels in insulators, which are less surely assigned, HSE06 gave a value for 7, and was 0.54 eV off on average (8% of the insulator's calculated gap), mostly too low. That missed our marks, but beat predicting no change between like cases. Against 36 measured valence offsets at insulators, HSE06 was 0.73 eV off on average (36% of their size), mostly too low. That missed our marks, but beat predicting no change between like cases. HSE06's isotropic hyperfine couplings were a median of 22% from 9 measured ones. That missed our marks, but beat predicting no change between like cases. On SiO₂ on strained Si₀.₇₅Ge₀.₂₅(001): The disorder of so small a cell leaves a built-in field of about 0.5 V/nm in the film, in HSE06, which shifts its levels with depth. The alloy's order has two planes of pure Si and two of half Ge in turn, which a trend with depth will follow. The three planes beside interface 2 have no Ge."}], "members": [{"member": "0%: a dangling bond on Si, backed by three Si (a centre of the Pb family), with Si", "HSE06": 1.47, "HISS": 1.76, "TASK": 1.15, "r²SCAN": 1.09}, {"member": "25%: a dangling bond on Si, backed by two Si and one Ge (a centre of the Pb family), with Si₀.₇₅Ge₀.₂₅", "HSE06": 1.19, "HISS": 1.47, "TASK": 0.9, "r²SCAN": 0.85}], "agreement": {"margin": 0.05, "HISS against HSE06": {"on_each_member's_sign": {"agree": 2, "disagree": 0}, "on_each_pair's_order": {"agree": 1, "disagree": 0}, "mean_difference": 0.285, "mean_absolute_difference_as_percent_of_the_mean_size": 21.4, "mean_absolute_difference_in_changes_between_members_as_percent_of_their_mean_size": 3.6}, "TASK against HSE06": {"on_each_member's_sign": {"agree": 2, "disagree": 0}, "on_each_pair's_order": {"agree": 1, "disagree": 0}, "mean_difference": -0.305, "mean_absolute_difference_as_percent_of_the_mean_size": 22.9, "mean_absolute_difference_in_changes_between_members_as_percent_of_their_mean_size": 10.7}, "r²SCAN against HSE06": {"on_each_member's_sign": {"agree": 2, "disagree": 0}, "on_each_pair's_order": {"agree": 1, "disagree": 0}, "mean_difference": -0.36, "mean_absolute_difference_as_percent_of_the_mean_size": 27.1, "mean_absolute_difference_in_changes_between_members_as_percent_of_their_mean_size": 14.3}}}]}